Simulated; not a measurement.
{"formula": "In6TeO12", "space_group": "R-3", "property": "relaxed structure and formation energy", "method": {"name": "r²SCAN", "program": "dft", "known_error": "On oxides and halides in our tests, it missed measured formation enthalpies by 0.07 eV per atom and volumes by 1% on average. Its competing phases and elements may have used any of our builds. Put on one zero, their energies agreed within 0.13 meV per atom in nine of ten, but about one magnetic run in fifty ended in another state."}, "notes": ["A learned potential took the relaxation's first steps, and DFT finished it. No distortion of lower symmetry was looked for, except any that an order of spins or orbitals brings, so the crystal may be unstable against one.", "The values with spin–orbit coupling rest on a further run, with no atom moved. All the others leave it out.", "The hull is built from a list of measured and predicted phases of these elements, in the same method. Most of those were relaxed by a learned potential and then loosely by DFT, which in a few left the potential's cell as it was.", "A label such as O1 counts that element's sites, in the structure's order.", "Our list of phases has no other structure of this formula, so none was compared.", "The gap of an oxide of Zn, Cd, In or tetravalent Sn in r²SCAN is often half the real one."], "values": {"formation_energy_eV_per_atom": -1.719, "energy_above_hull_meV_per_atom": 4, "cohesive_energy_eV_per_atom": 4.39, "band_gap_eV": 1.92, "gap_is_direct": true, "least_direct_gap_eV": 1.92, "density_g_per_cm3": 7.16, "volume_Å3_per_atom": 12.31, "magnetic_order": "none", "formation_energy_with_spin_orbit_eV_per_atom": -1.713, "band_gap_with_spin_orbit_eV": 1.92, "least_direct_gap_with_spin_orbit_eV": 1.92, "dimensions_of_bonding": 3, "is_polar": false, "nearest_neighbours_Å": {"Te–O": 1.94, "In–O": 2.08}, "neighbours": {"In": "7 O (6 at 2.08 to 2.30 and 1 at 2.70 Å)", "Te": "6 O at 1.94 Å [TeO₆ octahedron, angles 86 to 94°]", "O1": "4 In at 2.08 to 2.25 Å", "O2": "1 Te at 1.94 Å and 3 In (1 at 2.24, 1 at 2.30 and 1 at 2.70 Å)"}, "shortest_distances_of_other_pairs_Å": {"In–In": 3.37}, "lowest_mixture_of_other_formulas": [{"formula": "In2O3", "space_group": "Ia-3", "share_of_atoms": 0.526, "formation_energy_eV_per_atom": -1.851, "structure_is_from": "the Materials Project"}, {"formula": "In2TeO6", "space_group": "P321", "share_of_atoms": 0.474, "formation_energy_eV_per_atom": -1.581, "structure_is_from": "the Materials Project"}], "energy_above_that_mixture_meV_per_atom": 4}, "structure": {"cell": {"a": 9.479, "c": 9.016}, "sites": [["In", "18f", 0.0361, 0.2507, 0.6447], ["Te", "3a", 0, 0, 0], ["O", "18f", 0.0221, 0.2207, 0.3962], ["O", "18f", 0.0272, 0.1839, 0.8842]], "relaxed_in": "r²SCAN", "before_relaxation": {"source": "a calculated one from the Materials Project", "space_group": "R-3", "cell": {"a": 9.484, "c": 9.035}, "sites": [["In", "18f", 0.0366, 0.2512, 0.6449], ["Te", "3a", 0, 0, 0], ["O", "18f", 0.0224, 0.221, 0.3965], ["O", "18f", 0.0289, 0.1842, 0.8846]]}}, "notes_on_the_results": {"notes": ["Through its 7 O, In shares edges with 8 In and 1 Te, and corners with 2 In and 1 Te. Through its 6 O, Te shares edges with 6 In, and corners with 6 In.", "The formation energy is relative to tetragonal In, trigonal Te and O₂ molecules.", "The relaxed crystal is itself among the listed phases, one from the Materials Project, and the Materials Project or the COD lists a sample in its space group.", "No moments survive from a start with parallel spins.", "The band gap is direct, at Γ."]}, "run_times": {"relaxation_and_ground_state": ["r²SCAN single point, 3 runs (19 atoms): from 13 s (54 k-points) to 16 s (160 k-points) on 4 vCPUs (Intel Xeon), summing to 43 s.", "r²SCAN relaxation (19 atoms, 54 k-points, 5 steps): 23 s on 4 vCPUs (AMD EPYC 7R13).", "r²SCAN single point with band energies (19 atoms, 54 k-points, bands at 62 k-points): 8 s on 16 vCPUs (AMD EPYC).", "r²SCAN single point with band energies (19 atoms, 54 k-points, bands at 18 k-points): 9 s on 4 vCPUs (AMD EPYC).", "r²SCAN+SOC single point with band energies (19 atoms, 54 k-points, bands at 9 k-points): 14 s on 16 vCPUs (AMD EPYC).", "Together these used 11 vCPU-minutes."]}}